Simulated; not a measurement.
{"formula": "ZrCoCuAl", "space_group": "F-43m", "property": "magnetic ground state among collinear orders", "method": {"name": "r²SCAN", "program": "dft", "known_error": "On metals of V to Ni other than oxides and halides in our tests, it told rightly whether a magnet has a net moment or is an antiferromagnet in 82 of 96, made strong magnets' net moments 14% too large on average, and gave moments to 13 of 22 that have no magnetic order. Its competing phases and elements may have used any of our builds. Put on one zero, their energies agreed within 0.13 meV per atom in nine of ten, but about one magnetic run in fifty ended in another state."}, "notes": ["The moments are spins alone, and a site's is that within a sphere whose radius is about 0.4 of its atom's shortest bond.", "r²SCAN puts the magnetic metals Cr, Fe and Co too low in energy beside many of their compounds, so one that has been made can seem unstable, most of all where that element is among its competing phases.", "Plain r²SCAN's moments in the antiferromagnetic metals that we tested were about right where the measured ones are large, but 1 to 2 μB too high where those are about 2 μB or less. Plain r²SCAN also gives moments, small or large, to many metals that have no magnetic order."], "caution": "Some of these results are doubtful; see the notes after them.", "structure": {"cell": {"a": 6.166}, "sites": [["Zr", "4a", 0, 0, 0], ["Co", "4c", 0.25, 0.25, 0.25], ["Cu", "4d", 0.75, 0.75, 0.75], ["Al", "4b", 0.5, 0.5, 0.5]], "relaxed_in": "r²SCAN", "starting_structure": "a calculated one from the Open Quantum Materials Database"}, "values": {"magnetic_order": "antiferromagnetic", "kind_of_order_is_decided_in_this_method": true, "net_moment_μB_per_formula_unit": 0.0, "site_moments_μB": {"Zr": [0.04, -0.04], "Co": [1.46, -1.46]}, "list_of_orders": [{"order": "the ground state's order (spins opposed in half of the Co–Co pairs at 4.36 Å and all at 6.17 Å)", "energy_meV_per_magnetic_atom": -48}, {"order": "spins opposed in 2/3 of the Co–Co pairs at 4.36 Å and 1/3 at 6.17 Å", "energy_meV_per_magnetic_atom": -30}, {"order": "spins opposed in 2/3 of the Co–Co pairs at 4.36 Å and none at 6.17 Å", "energy_meV_per_magnetic_atom": -23}, {"order": "parallel spins", "energy_meV_per_magnetic_atom": 0}]}, "ground_state": {"method": "r²SCAN", "program": "dft", "energy_above_hull_meV_per_atom": 51}, "notes_on_the_results": {"notes": ["By their coarse meshes of k-points, the list's energies can be several meV off.", "Spins are opposed in half of the Co–Co pairs at 4.36 Å and in all at 6.17 Å. The spins form alternating (111) layers, 3.6 Å apart.", "This is the lowest state found from five collinear starts. The list's distances and energies, per Co, are from rougher runs with fewer k-points, on the structure relaxed from parallel spins. With the two compared states relaxed and with the full k-points, this state lies 46 meV per Co below parallel spins. The list leaves out the state without moments, which lies at +242.", "In its magnetic order, a distortion strains the crystal by up to 0.4% and shifts atoms by up to 0.02 Å, which is averaged out in the structure that is given."]}}